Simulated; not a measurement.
{"formula": "Y2NiRh3Ge4", "space_group": "P-4m2", "property": "magnetic ground state among collinear orders", "method": {"name": "r²SCAN", "program": "dft", "known_error": "On metals of V to Ni other than oxides and halides in our tests, it told rightly whether a magnet has a net moment or is an antiferromagnet in 82 of 96, made strong magnets' net moments 14% too large on average, and gave moments to 13 of 22 that have no magnetic order. Its competing phases and elements may have used any of our builds. Put on one zero, their energies agreed within 0.13 meV per atom in nine of ten, but about one magnetic run in fifty ended in another state."}, "notes": ["The moments are spins alone, and a site's is that within a sphere whose radius is about 0.4 of its atom's shortest bond.", "A label such as Rh1 counts that element's sites, in the structure's order.", "Moments that are too large can reverse the polarisation's sign, as they do in iron.", "In our tests r²SCAN made most magnetic metals' net moments too large, a few by over half. A weak moment can be several times too large, and even a large one may not be real."], "caution": "Some of these results are doubtful; see the notes after them.", "structure": {"cell": {"a": 4.089, "c": 10.219}, "sites": [["Y", "2g", 0, 0.5, 0.2464], ["Ni", "1a", 0, 0, 0], ["Rh", "1b", 0.5, 0.5, 0], ["Rh", "1c", 0.5, 0.5, 0.5], ["Rh", "1d", 0, 0, 0.5], ["Ge", "2g", 0, 0.5, 0.63], ["Ge", "2g", 0, 0.5, 0.8752]], "relaxed_in": "r²SCAN", "starting_structure": "a calculated one, made by putting other elements into a structure from the Materials Project or the Crystallography Open Database and relaxing it with the learned potential PET-OMat"}, "values": {"magnetic_order": "ferromagnetic", "kind_of_order_is_decided_in_this_method": false, "net_moment_μB_per_formula_unit": 0.96, "magnetisation_T": 0.065, "site_moments_μB": {"Ni": 0.52, "Rh1": 0.28}, "spin_polarisation_at_fermi_level_percent": -10, "list_of_orders": [{"order": "parallel spins", "energy_meV_per_magnetic_atom": 0}, {"order": "spins opposed in none of the Ni–Ni pairs at 4.09 Å and all at 10.22 Å", "energy_meV_per_magnetic_atom": 0.8}, {"order": "spins opposed in all of the Ni–Ni pairs at 4.09 Å and none at 10.22 Å (no moment on Rh)", "energy_meV_per_magnetic_atom": 12.6}, {"order": "spins opposed in all of the Ni–Ni pairs at 4.09 Å and all at 10.22 Å (no moment on Rh)", "energy_meV_per_magnetic_atom": 13.5}]}, "ground_state": {"method": "r²SCAN", "program": "dft", "energy_above_hull_meV_per_atom": 19}, "notes_on_the_results": {"notes": ["By their coarse meshes of k-points, the list's energies can be several meV off.", "The polarisation is averaged over about 0.1 eV, and is negative since it favours the minority spin.", "The magnetic order is undecided, since the lowest states are too close to rank with confidence. One of them has opposed spins and no net moment, and the values are for another.", "This is the lowest state found from 12 collinear starts. The list's distances and energies, per magnetic atom, are from rougher runs with fewer k-points, on the structure relaxed from parallel spins. With the full k-points, and relaxed only where that promised a gain, the best other state lies 1.6 meV per magnetic atom higher. The list leaves out further states, from +14.1 up. The atoms that count as magnetic here are all of the Ni and 1/3 of the Rh."]}}